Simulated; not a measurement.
{"formula": "CaAcAgTe3", "space_group": "P2_1/m", "property": "point defect", "of": {"defect": "Ac on Ca's site"}, "method": {"name": "HSE06 supercell at one k-point, with the atoms held where r²SCAN+rVV10 left them after a search in PBEsol, and corrected for its size", "program": "VASP 6.6.1, with our DFT code for the band gap and the permittivities, and pydefect 0.10.1 for the correction", "known_error": "This sort of defect wasn't checked systematically, but donors' levels deeper than 0.1 eV were 0.3 eV from measured ones on average, and anion vacancies' 0.5 eV."}, "notes": ["Charges from +1 to −1 were calculated, in a supercell of 48 atoms whose images lie 11.8 Å apart. There, at one mean-value k-point, away from Γ, VASP relaxed ten defect structures with PBEsol, and then, with r²SCAN+rVV10, the best at each charge that the defect held. A relaxation stops, often at its first step in the second functional, once it is predicted to gain under 4 meV more in the first or 8 meV in the second, and that gain is counted. One that runs out of steps may have up to 50 meV left. The size correction (after Kumagai and Oba) uses a static permittivity of 12.0 to 15.8 by axis.", "Only the nearest neighbours are listed, so longer bonds may be left out.", "A shallow level's depth isn't the hybrid's own, since the model takes its mass and permittivity from the study in r²SCAN.", "The remaining notes are on the crystal's structure and ground state.", "r²SCAN+rVV10 puts Cu's and Ag's filled d levels too high, so such a compound's gap is typically 0.6 to 1.1 eV too narrow, and can close.", "With spin–orbit coupling a gap in r²SCAN+rVV10 is usually too narrow, so it needn't be nearer the real one than the gap without."], "caution": "Some of these results are doubtful; see the notes after them.", "values": {"host_band_gap_eV": 1.48, "stable_charges": [1, 0], "transition_levels": [{"charges": "+1/0", "above_valence_band_eV": 1.45, "below_conduction_band_eV": 0.03, "kind": "shallow donor"}]}, "structure": {"cell": {"a": 9.079, "b": 4.47, "c": 9.881, "beta": 103.24}, "sites": [["Ag", "2e", 0.0786, 0.25, 0.0779], ["Ca", "2e", 0.6677, 0.25, 0.6609], ["Ac", "2e", 0.1873, 0.25, 0.7414], ["Te", "2e", 0.093, 0.25, 0.3696], ["Te", "2e", 0.5739, 0.25, 0.3353], ["Te", "2e", 0.7505, 0.25, 0.9899]], "relaxed_in": "r²SCAN+rVV10", "starting_structure": "a calculated one from the Alexandria database"}, "ground_state": {"method": "r²SCAN+rVV10", "program": "our DFT code", "energy_above_hull_meV_per_atom": 21, "magnetic_order": "none"}, "notes_on_the_results": {"notes": ["VASP then ran HSE06 on two of the defect's structures and on the perfect cell, with the atoms held. Those are the states that were stable in r²SCAN or might become so, and the hybrid hasn't tested any other charge. The valence-band top is the perfect cell's highest level, moved by r²SCAN's step from its k-point to the true top, and the gap of 1.5 eV is HSE06's by our DFT code. These values leave out spin–orbit coupling, which narrows the ground state's gap by 0.21 eV.", "As the Fermi level rises through the gap, the defect's charge goes from +1 to 0. (+1/0) is shallow: no deeper state of its electron was found, and a hydrogen-like model with a calculated band mass of 0.4 free-electron masses binds it by roughly 0.028 eV. No negative state was found to be stable in the gap.", "Counting from the valence-band top, the study from r²SCAN+rVV10's energies, in the same gap, has (+1/0) shallow, about 0.028 eV from the conduction-band bottom by a hydrogen-like model.", "At a charge of +1, it has 6 Te at 3.20 to 3.27 Å and 2 Ag at 3.77 Å, where Ca had 6 Te at 3.13 to 3.18 Å and 2 Ag at 3.77 Å.", "In HSE06 some of the charge is in a band at a charge of 0, so that state is left out.", "At a charge of −1 the extra electrons spread widely from each of the search's usual starting structures that settled in PBEsol, whose conduction band lies too low. So four distorted starting structures were relaxed again at a k-point where that band lies 0.47 eV higher. None gave a settled structure with those electrons localised in the gap. A DX centre isn't ruled out.", "These further numbers aren't settled. A state at a charge of 0 isn't counted, since some of the charge is in a band. If it is counted, then by HSE06's own states, at +1 and 0, (+1/0) lies 0.09 eV inside the conduction band. The energy of so spread an electron depends on the cell. At its one k-point, the perfect crystal's lowest empty level lies 0.44 eV above the conduction-band bottom, and the electron gains up to 0.08 eV by exchange with itself."]}, "run_times": {"this_property": ["Our DFT code, r²SCAN single point, 2 runs (12 atoms): 26 s (30 k-points) and 66 s (100 k-points) on 4 vCPUs (Intel Xeon).", "Our DFT code, r²SCAN single point with band energies (12 atoms, 30 k-points, bands at 68 k-points): 12 s on 16 vCPUs (AMD EPYC).", "Our DFT code, r²SCAN single point with band energies, 3 runs (12 atoms): from 30 s (30 k-points, bands at 20 k-points) to 34 s (48 k-points, bands at 4 k-points) on 4 vCPUs (Intel Xeon), summing to 98 s.", "Our DFT code, HSE06 single point with band energies (12 atoms, 30 k-points, bands at 3 k-points): 2.8 min on 32 vCPUs (Intel Xeon).", "Our DFT code, r²SCAN DFPT Γ-point phonons, permittivity and Born charges with their ground state (12 atoms, 72 k-points, 192-point k-mesh for the field's response in a reduced basis): 14 min on 16 vCPUs (AMD EPYC).", "pydefect, finite-size charge corrections, 10 runs: 2 to 3 s each on 4 vCPUs (Intel Xeon), summing to 25 s.", "Its runs, timed or not, include those on the perfect crystal, and the semilocal search for the defect's structures."]}}